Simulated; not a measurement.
{"formula": "Ti2Co6B", "space_group": "Fm-3m", "property": "surface energy and work function", "of": {"face": "(1 0 0)", "terminations": ["half a plane of Co, with 2 Ti at 0.09 Å beneath it as cut", "half a plane of Co, with Co4B at 1.74 Å beneath it as cut"]}, "method": {"name": "r²SCAN on a slab", "program": "dft", "known_error": "In our r²SCAN tests on four faces of Fe and Ni, work functions were 0.25 to 1.0 eV too low, and Fe's mean surface energy matched measurement; other magnets' are untested."}, "notes": ["The slab was started in the crystal's magnetic order, and no other was tried at the face.", "The surface stress is rough: in our test on one face of a metal, it went from 0.8 to 1.9 N/m with the mesh and the thickness.", "The moments are sizes, for each element's outermost atoms, however deep those lie. Each is within a sphere whose radius is about 0.4 of its atom's shortest bond, so a change in that bond at the face changes the value by that alone.", "The cut leaves half of one plane on each side, and a face that ends in a whole plane can have very different values.", "The slab's two sides differ, so its energy and stress are their means, and any pair of numbers is in the order of the terminations.", "The slab is bare and stoichiometric. A learned potential (PET-OMat) chose its cut and starting positions, from which r²SCAN relaxed it, with its middle held. A reconstruction may have been missed, and no other thickness was tried.", "The remaining notes are on the crystal's structure and ground state.", "r²SCAN puts the magnetic metals Cr, Fe and Co too low in energy beside many of their compounds, so one that has been made can seem unstable, most of all where that element is among its competing phases.", "r²SCAN can give a metal moments that are too large, or that the real one lacks, and can choose the wrong order."], "values": {"mean_surface_energy_J_per_m2": 2.88, "work_function_eV": [4.31, 4.4], "mean_tensile_surface_stress_averaged_over_directions_N_per_m": 1.8, "outer_atoms_move_out_from_slab_middle_A": [{"Co": -0.07}, {"Co": -0.27}], "moment_within_spheres_of_topmost_atoms_μB": [{"Co": 1.04, "Ti": 0.59}, {"Co": 2.13, "Ti": 0.52}], "their_moment_within_spheres_in_the_crystal_μB": [{"Co": 0.77, "Ti": 0.46}, {"Co": 0.77, "Ti": 0.46}]}, "structure": {"cell": {"a": 7.291}, "sites": [["Ti", "8c", 0.25, 0.25, 0.25], ["Co", "24e", 0.2618, 0, 0], ["B", "4a", 0, 0, 0]], "relaxed_in": "r²SCAN", "starting_structure": "a calculated one from the Open Quantum Materials Database", "slab": {"atoms": 54, "thickness_A": 10.9, "surface_cell": {"a": 5.16, "b": 10.31, "gamma": 90.0}}}, "ground_state": {"method": "r²SCAN", "program": "dft", "energy_above_hull_meV_per_atom": 50, "magnetic_order": "ferrimagnetic"}, "notes_on_the_results": {"notes": ["The cut breaks 37.6 Ti–Co (2.58 Å), 30.1 Co–Co (2.46 to 2.70 Å) and 5.6 Co–B (1.91 Å) bonds per nm², for the two new faces together.", "Another cut of this face gives 2.86 J/m², as the mean of its two sides."]}, "run_times": {"this_property": ["The learned potential PET-OMat, first guess at the structure, which DFT may not use (9 atoms): 8 s on 4 vCPUs (Intel Xeon).", "The learned potential PET-OMat, screening and relaxations of candidate slabs, 3 runs (at most 96 atoms): from 33 s (1 face) to 79 s (7 faces) on 16 vCPUs, summing to 2.6 min.", "r²SCAN relaxation in a fixed cell, 4 runs (spin-polarised, cell with vacuum): from 41 s (27 atoms, 49 k-points, 5 steps) to 9.5 min (54 atoms, 28 k-points, 6 steps) on 16 vCPUs (Intel Xeon), summing to 13 min.", "r²SCAN single point, 5 runs (spin-polarised): from 45 s (27 atoms, 121 k-points, cell with vacuum) to 7.9 min (54 atoms, 66 k-points, cell with vacuum) on 16 vCPUs (Intel Xeon), summing to 16 min.", "r²SCAN single point, 3 runs (9 atoms, spin-polarised): from 3.7 min (1,936 k-points) to 7.6 min (2,288 k-points) on 4 vCPUs (Intel Xeon), summing to 16 min.", "Together these used 9.4 vCPU-hours.", "These runs were for 4 cuts of its faces together."]}}